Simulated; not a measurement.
{"formula": "MgZr2Ni2", "space_group": "P4/mbm", "property": "relaxed structure and formation energy", "method": {"name": "r²SCAN", "program": "dft", "known_error": "On alloys and other crystals with few anions or none in our tests, it missed measured formation enthalpies by 0.05 eV per atom and volumes by 1.5% on average. Its competing phases and elements may have used any of our builds. Put on one zero, their energies agreed within 0.13 meV per atom in nine of ten, but about one magnetic run in fifty ended in another state."}, "notes": ["A learned potential took the relaxation's first steps, and DFT finished it. No distortion of lower symmetry was looked for, except any that an order of spins or orbitals brings, so the crystal may be unstable against one.", "The hull is built from a list of measured and predicted phases of these elements, in the same method. Most of those were relaxed by a learned potential and then loosely by DFT, which in a few left the potential's cell as it was.", "In our tests the cohesive energies of 22 transition metals missed by 0.4 eV per atom on average, and a compound carries its elements' errors in proportion.", "The states at the Fermi level are averaged over about 0.1 eV.", "The formation energy is relative to hcp Mg, ω-Zr (lower in r²SCAN than its usual form) and ferromagnetic fcc Ni.", "Our list of phases has no other structure of this formula, so none was compared."], "values": {"formation_energy_eV_per_atom": -0.37, "energy_above_hull_meV_per_atom": 0, "cohesive_energy_eV_per_atom": 4.85, "band_gap_eV": 0.0, "states_at_fermi_level_per_eV_per_atom": 0.64, "unenhanced_sommerfeld_coefficient_mJ_per_K2_per_mol_of_atoms": 1.5, "density_g_per_cm3": 6.3, "volume_Å3_per_atom": 17.09, "magnetic_order": "none", "dimensions_of_bonding": 3, "is_polar": false, "nearest_neighbours_Å": {"Ni–Ni": 2.59, "Zr–Ni": 2.68, "Mg–Ni": 2.88}, "neighbours": {"Mg": "4 Ni at 2.88 Å, 8 Zr at 3.16 Å and 2 Mg at 3.22 Å", "Zr": "6 Ni (2 at 2.68 and 4 at 2.69 Å), 4 Mg at 3.16 Å and 2 Zr at 3.22 Å", "Ni": "1 Ni at 2.59 Å, 6 Zr (2 at 2.68 and 4 at 2.69 Å) and 2 Mg at 2.88 Å"}, "lowest_mixture_of_other_formulas": [{"formula": "ZrNi", "space_group": "Cmcm", "share_of_atoms": 0.8, "formation_energy_eV_per_atom": -0.456, "structure_is_from": "the Materials Project"}, {"formula": "Mg", "share_of_atoms": 0.2}], "energy_above_that_mixture_meV_per_atom": -6}, "structure": {"cell": {"a": 7.287, "c": 3.218}, "sites": [["Mg", "2a", 0, 0, 0], ["Zr", "4h", 0.1669, 0.6669, 0.5], ["Ni", "4g", 0.3744, 0.8744, 0]], "relaxed_in": "r²SCAN", "before_relaxation": {"source": "a calculated one from the Open Quantum Materials Database", "space_group": "P4/mbm", "cell": {"a": 7.302, "c": 3.249}, "sites": [["Mg", "2a", 0, 0, 0], ["Zr", "4h", 0.1677, 0.6677, 0.5], ["Ni", "4g", 0.3745, 0.8745, 0]]}}, "notes_on_the_results": {"notes": ["The relaxed crystal is itself among the listed phases, one from OQMD.", "No lower state came from starting with parallel or opposed spins."]}, "run_times": {"relaxation_and_ground_state": ["The learned potential PET-OMat, first guess at the structure, which DFT may not use (10 atoms): 12 s on 4 vCPUs (AMD EPYC).", "r²SCAN single point, 10 runs: from 9 s (10 atoms, 192 k-points, light settings) to 30 s (20 atoms, 96 k-points, spin-polarised, light settings) on 4 vCPUs (AMD EPYC), summing to 3.0 min.", "r²SCAN single point (20 atoms, 96 k-points, spin-polarised, light settings): 14 s on 16 vCPUs (AMD EPYC).", "r²SCAN relaxation (10 atoms, 216 k-points, 6 steps): 20 s on 4 vCPUs (AMD EPYC).", "r²SCAN single point with band energies (10 atoms, 252 k-points, bands at 148 k-points): 10 s on 16 vCPUs (AMD EPYC).", "Together these used 21 vCPU-minutes."]}}